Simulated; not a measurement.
{"formula": "CaTaO2N", "space_group": "Pmc2_1", "property": "spontaneous polarisation and its reversal", "method": {"name": "r²SCAN, by the Berry phase along a path from a relaxed non-polar structure, at 0 K", "program": "The DFT code, with our own scripts for that structure, the path, the branch and the barrier", "known_error": "In our tests on 22 ferroelectric phases, the polarisation at 0 K was typically 28% from the one measured at finite temperature and usually too high, by half or more in all five with barriers under 5 meV per atom. At worst it was 6.6 times the measured one in SrBi₂Ta₂O₉ and 3.5 times in Sn₂P₂S₆, or 1.9 and 2.3 times other published values, which we took up only after seeing those misses. No measurement tests the barrier or the field."}, "notes": ["The polarisation is the change from the reference, a non-polar structure halfway to the reversed crystal, on the one branch that the Berry phase follows over 7 points of a path from there to the crystal, which are interpolated and not relaxed. It is the charge that this route carries, and one that moves other atoms, or turns whole molecules, can give another size or the opposite sign.", "The reference was relaxed with its symmetry held, and is given with its own axes, origin and order of sites.", "The shifts of the crystal's sites run from the reference to the crystal, and are measured from the mean of the O atoms.", "The reference is the top of the path. Another route could be easier.", "The ideal field comes from the path's steepest slope of the energy against the polarisation, with the whole crystal turning over at once. Real crystals switch at far lower fields, by moving the walls between domains, if they don't break down first.", "Of four far references that were found, DFT was given only the two that a learned potential, PET-OMat, chose after relaxing each itself. No value here is the potential's.", "References were sought only in the crystal's primitive cell. An antipolar order that needs a larger cell wasn't tried, and could lie far lower, even below the crystal.", "The values leave out spin–orbit coupling.", "The remaining notes are on the crystal's structure and ground state.", "The gap in r²SCAN is typically 20 to 30% too narrow, by our tests."], "caution": "Some of these results are doubtful; see the notes after them.", "values": {"spontaneous_polarisation_μC_per_cm2": 27.9, "switching_barrier_upper_bound_meV_per_atom": 11.8, "polar_well_depth_upper_bound_meV_per_atom": 11.8, "ideal_switching_field_upper_bound_MV_per_cm": 8.5, "its_components_along_the_axes_μC_per_cm2": {"c": 27.9}, "quanta_between_branches_μC_per_cm2": {"c": 37.0}, "shifts_along_the_polarisation_Å": {"Ca1": -0.03, "Ca2": 0.44, "Ta": 0.24, "O1": 0.24, "O2": -0.01, "O3": -0.11, "N": 0.34}, "reference_band_gap_eV": 1.48, "reference_energy_above_the_crystal_meV_per_atom": 11.8, "reference_structure": {"space_group": "Pmma", "cell": {"a": 5.637, "b": 7.784, "c": 5.613}, "sites": [["Ca", "2e", 0.25, 0, 0.2284], ["Ca", "2f", 0.25, 0.5, 0.2613], ["Ta", "4k", 0.25, 0.2534, 0.7334], ["O", "2e", 0.25, 0, 0.6632], ["O", "2f", 0.25, 0.5, 0.8509], ["O", "4g", 0, 0.1969, 0], ["N", "4h", 0, 0.2986, 0.5]]}}, "structure": {"cell": {"a": 7.788, "b": 5.559, "c": 5.667}, "sites": [["Ca", "2a", 0, 0.2352, 0], ["Ca", "2b", 0.5, 0.2565, 0.0825], ["Ta", "4c", 0.2543, 0.2645, 0.5469], ["O", "2a", 0, 0.329, 0.5475], ["O", "2b", 0.5, 0.1531, 0.5026], ["O", "4c", 0.2034, 0.0378, 0.2348], ["N", "4c", 0.2953, 0.4643, 0.8154]], "relaxed_in": "r²SCAN", "starting_structure": "a calculated one from the Materials Project"}, "ground_state": {"method": "r²SCAN", "program": "dft", "energy_above_hull_meV_per_atom": 1, "magnetic_order": "none"}, "notes_on_the_results": {"notes": ["The path has a gap at every point that was calculated.", "Another reference, in space group Pmma, lies 72.2 meV per atom above the crystal. Its unrelaxed path's barrier is 72.2 meV per atom. It gives the same polarisation.", "The search went on to far references, which take a large shear, or a shift of over 1.2 Å for some atom or 0.56 Å as a root mean square. Their paths' values are printed only for comparison, since a real crystal may well not switch by so long a route.", "A far one, in space group Cmmm, lies 109 meV per atom above the crystal. Its unrelaxed path's barrier is 574 meV per atom, and it carries 27.9 μC/cm².", "A far one, in space group I4/mcm, lies 41.3 meV per atom above the crystal. Its unrelaxed path's barrier is 1001 meV per atom, and it carries 27.9 μC/cm².", "The remaining notes are on the crystal's structure and ground state.", "Learned potentials relaxed some other structures of this formula and put them higher, and DFT didn't calculate them, so one may still be lower."]}, "run_times": {"this_property": ["r²SCAN relaxation, 3 runs (20 atoms, 36 k-points): from 18 s (7 steps) to 23 s (8 steps) on 4 vCPUs (AMD EPYC), summing to 60 s.", "r²SCAN relaxation, 6 runs (20 atoms): from 11 s (150 k-points, 2 steps) to 19 s (36 k-points, 15 steps) on 16 vCPUs (AMD EPYC), summing to 84 s.", "r²SCAN single point, 5 runs: from 12 s to 26 s (both of those: 10 atoms, 300 k-points) on 4 vCPUs (AMD EPYC), summing to 98 s.", "r²SCAN single point with band energies, 2 runs: 8 s (10 atoms, 180 k-points, bands at 171 k-points) and 9 s (20 atoms, 36 k-points, bands at 70 k-points) on 16 vCPUs.", "r²SCAN single point with band energies, 12 runs: from 7 s (10 atoms, 72 k-points, bands at 8 k-points) to 19 s (10 atoms, 75 k-points, bands at 147 k-points) on 4 vCPUs (AMD EPYC), summing to 2.4 min.", "r²SCAN single point with Berry-phase polarisation, 14 runs (20 atoms, 180 k-points): 79 s to 3.2 min each on 4 vCPUs (AMD EPYC), summing to 31 min.", "r²SCAN single point with Berry-phase polarisation, 39 runs (20 atoms, 180 k-points): 35 to 66 s each on 16 vCPUs, summing to 33 min.", "The learned potential PET-OMat, screening of polarisation-switching paths (20 atoms, 4 paths): 40 s on 4 vCPUs (AMD EPYC).", "Together these used 12 vCPU-hours."]}}